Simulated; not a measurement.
{"material": "amorphous SiO₂/largely crystalline HfO₂ with an oxide layer of 75% Y and 25% Mg", "family": "dipole layers between amorphous silica and largely crystalline hafnia", "design": {"dopant": "Mg", "codopant": "Y", "share": 75}, "added_cations_1e14_per_cm2": {"Mg": 1.81, "Y": 5.44}, "method": "Learned potentials made this structure. NEP89 quenched the two films, and PET-MAD relaxed them, and then, with every mass set to 25 u, melted the middle of the stack at 5000 K, held it at 3200 K for 4.5 ps, cooled it to 1400 K in 9 ps and then to 100 K, and relaxed it. r²SCAN at 500 eV (PAW, Γ point, dipole correction) then relaxed it for up to 12 steps, towards 0.12 eV/Å. Atoms tagged 0 stayed where the potentials put them, and those tagged 2 moved as one body. The undoped stacks' and crystalline oxides' values were calculated beforehand in the DFT code, with the same PAW files. A threshold shift is the vacuum step of a blank, which is the same stack with a layer of HfO₂, less this stack's.", "check_against_measurements": "This method missed its check: for six elements, differences between mean shifts were 0.32 V off, where 0.25 was allowed and predicting no change gives 0.44. That supports a large change's direction, and not its size. The other quantities are unchecked. Measured with Y alone, in other stacks: −0.14 V for 0.1 nm of its oxide, and −0.22 V for 0.7 nm (Zheng et al., IEEE Transactions on Electron Devices, 2022).", "limits": "There is no silicon channel, gate metal or fixed charge, and the layer was put at the interface by hand. The potentials have no explicit long-range electrostatics. PET-MAD's energies favour large dipoles more than r²SCAN's do, so it probably exaggerates differences between layers. The slab's free faces can set its gap. The melt's height is fixed by an assumed volume for each oxide, which the added thickness mostly repeats.", "note": "This is one small glass. Its step scatters from glass to glass by 0.6 to 1.2 V, depending on the layer, so only the mean of many is a prediction. A state's shares are as the DFT code divides it among the atoms, and another division would give other shares.", "zero_of_the_shifts": "The blank only adds HfO₂ to HfO₂, which should shift nothing, yet its vacuum step lies 0.26 ± 0.05 V from that of the stack with no layer, for an unknown cause. So the zero of these shifts is unsure by about that much, and those from the blank were mostly more negative than the measured ones.", "threshold_shift_of_all_cells_V": {"mean": -0.417, "standard_error": 0.074, "cells": 127, "mean_from_the_stack_with_no_layer": -0.151}, "r2SCAN": {"vacuum_step_hafnia_less_silica_eV": -1.015, "slab_gap_eV": 4.277, "highest_filled_state_shares": {"Si": 0.02, "O": 0.95, "Hf": 0.02, "Y": 0.01, "Mg": 0.01}, "lowest_empty_state_shares": {"Si": 0.0, "O": 0.39, "Hf": 0.61, "Y": 0.0, "Mg": 0.0}, "threshold_shift_V": 0.053, "largest_force_left_eV_per_angstrom": 0.174, "dopants": {"Mg": {"effective_coordination_number": 3.82, "oxygen_bond_angstrom": 1.998, "share_of_its_oxygens_on_Si": 0.78, "share_of_its_oxygens_on_Hf": 0.33}, "Y": {"effective_coordination_number": 5.22, "oxygen_bond_angstrom": 2.255, "share_of_its_oxygens_on_Si": 0.5, "share_of_its_oxygens_on_Hf": 0.5}}, "Si_O_Si_bridges": 41, "oxygens_on_one_Si": 14, "O_O_bonds": 0}, "structure_from_the_learned_potentials": {"cell_angstrom": [10.5, 10.5, 29.0], "elements": "Si O Si O O Si Si O Si O O O O Si O Si O O O O Si O Si O O Si Si Si O O O O Si O O Si O O O Si O O O Si O Si O O O O O O O Si Si O O O O O O O Si Si Si O Si O O Si O O Hf Hf Hf Hf Hf O O O Hf Hf O Hf Hf O O O O O O Hf O O O O O O Hf Hf O Hf O O O O O O Hf O O O Hf O Hf O Hf Hf O O O O O Hf O Hf O O O O O Hf Hf O Hf Hf O O O O O O O O O O Y O O O Y Y Mg Mg O O O Y O O O Y Y", "tags": "1111001010010000000001011110000101010010101000101011001100011111111100112221222221112211211212121111121211121212221211212212121212211221211121221111111111111111111", "positions_angstrom": [[7.126, 4.782, 9.145], [4.893, 2.376, 11.935], [1.286, 0.801, 13.106], [1.203, 7.024, 12.376], [0.617, 8.298, 5.788], [5.634, 7.336, 8.468], [5.825, 3.655, 11.607], [6.863, 6.361, 8.918], [6.965, 9.447, 15.248], [8.092, 10.269, 7.864], [0.619, 5.64, 5.923], [4.939, 8.024, 9.757], [3.835, 1.949, 5.297], [0.667, 4.243, 6.753], [4.625, 6.351, 7.642], [8.202, 0.136, 6.269], [4.425, 3.103, 7.539], [7.179, 9.641, 5.457], [0.771, 4.534, 8.352], [8.822, 2.155, 8.498], [4.677, 1.736, 8.377], [5.88, 4.108, 10.02], [8.435, 2.931, 7.131], [2.747, 9.572, 9.677], [7.333, 3.356, 12.086], [5.615, 5.937, 13.662], [3.927, 1.299, 11.225], [1.352, 7.004, 6.383], [7.817, 1.752, 6.146], [5.42, 7.312, 5.296], [9.778, 3.491, 6.431], [0.411, 8.84, 10.406], [3.579, 0.453, 5.94], [9.809, 2.841, 11.241], [2.006, 3.444, 6.321], [3.989, 9.033, 10.604], [9.753, 10.49, 5.789], [1.272, 7.04, 8.017], [3.586, 8.273, 11.959], [5.799, 8.831, 5.862], [4.751, 10.392, 11.1], [2.869, 7.014, 5.835], [2.536, 1.07, 12.042], [7.788, 0.97, 8.912], [6.238, 1.427, 8.701], [0.658, 9.84, 6.285], [8.403, 4.638, 10.096], [2.009, 0.063, 5.73], [10.494, 6.31, 10.16], [0.725, 9.852, 7.894], [8.441, 0.607, 10.434], [7.292, 8.046, 16.137], [3.978, 0.544, 7.518], [3.627, 3.347, 6.143], [0.099, 7.472, 11.292], [0.642, 0.884, 9.854], [5.976, 8.555, 7.455], [4.214, 4.76, 5.544], [7.401, 4.099, 7.654], [4.141, 6.555, 14.076], [9.219, 7.89, 12.003], [3.772, 1.858, 9.715], [8.756, 4.065, 11.586], [1.195, 5.874, 9.166], [9.956, 1.309, 10.854], [5.071, 4.816, 12.503], [1.167, 9.869, 9.442], [9.24, 5.078, 12.686], [4.566, 9.791, 5.379], [4.319, 6.324, 6.039], [0.918, 2.093, 13.936], [2.553, 5.688, 9.984], [6.844, 4.426, 22.172], [9.431, 2.672, 23.271], [4.181, 9.675, 23.264], [2.6, 4.317, 18.325], [9.433, 9.672, 23.268], [8.284, 0.926, 23.696], [5.435, 6.173, 21.688], [2.713, 6.175, 21.883], [1.597, 4.426, 22.175], [5.398, 6.191, 19.492], [6.844, 6.186, 17.968], [10.338, 2.608, 19.537], [9.43, 6.171, 23.27], [5.475, 4.428, 23.647], [6.383, 5.436, 15.001], [1.392, 4.455, 20.034], [0.225, 7.928, 23.637], [3.863, 9.924, 18.349], [9.563, 6.501, 17.72], [1.598, 7.926, 22.167], [1.337, 9.52, 18.13], [8.283, 4.426, 23.699], [4.237, 6.54, 17.706], [0.224, 4.421, 23.645], [10.276, 7.502, 15.148], [1.335, 0.898, 19.968], [2.79, 7.97, 18.329], [2.437, 0.898, 18.176], [4.173, 4.566, 19.555], [6.846, 7.92, 22.169], [1.963, 4.535, 16.331], [2.71, 2.678, 21.887], [6.213, 0.958, 20.003], [9.75, 4.656, 15.871], [3.818, 2.407, 18.369], [0.186, 2.668, 21.689], [5.49, 2.856, 19.517], [7.965, 6.171, 21.877], [6.69, 7.871, 19.988], [5.432, 2.684, 21.688], [6.848, 0.925, 22.169], [2.71, 9.676, 21.876], [10.417, 9.644, 19.562], [5.474, 0.927, 23.636], [7.889, 0.898, 17.857], [5.396, 9.544, 19.619], [8.284, 7.918, 23.696], [9.415, 4.402, 19.373], [7.96, 2.677, 21.882], [3.034, 7.929, 23.694], [9.207, 0.882, 19.631], [4.181, 2.677, 23.273], [1.386, 7.907, 20.039], [1.595, 0.925, 22.169], [9.327, 7.922, 19.794], [3.034, 0.924, 23.695], [1.555, 6.215, 18.189], [0.183, 9.676, 21.683], [5.475, 7.926, 23.64], [7.995, 7.956, 18.178], [0.547, 6.112, 16.297], [3.034, 4.429, 23.704], [4.182, 6.176, 23.273], [0.034, 6.198, 19.602], [5.433, 9.671, 21.68], [6.78, 2.653, 17.972], [7.919, 9.3, 13.943], [6.623, 4.468, 20.059], [0.19, 6.171, 21.69], [1.298, 2.754, 18.158], [0.224, 0.92, 23.643], [7.957, 9.673, 21.887], [6.796, 9.635, 18.236], [2.27, 8.033, 16.201], [3.07, 6.155, 11.957], [9.323, 9.575, 17.702], [10.316, 0.458, 12.239], [6.572, 6.924, 12.878], [8.215, 4.401, 17.513], [8.521, 6.815, 13.82], [5.711, 6.677, 16.36], [8.684, 9.693, 12.269], [9.36, 2.333, 17.476], [7.448, 0.33, 16.001], [5.354, 9.328, 14.999], [3.474, 8.65, 14.284], [1.655, 0.884, 16.392], [1.61, 9.964, 13.966], [4.16, 7.864, 19.849], [0.587, 2.821, 15.91], [0.543, 9.45, 15.986]]}, "structure_after_r2SCAN": {"cell_angstrom": [10.5, 10.5, 29.0], "elements": "Si O Si O O Si Si O Si O O O O Si O Si O O O O Si O Si O O Si Si Si O O O O Si O O Si O O O Si O O O Si O Si O O O O O O O Si Si O O O O O O O Si Si Si O Si O O Si O O Hf Hf Hf Hf Hf O O O Hf Hf O Hf Hf O O O O O O Hf O O O O O O Hf Hf O Hf O O O O O O Hf O O O Hf O Hf O Hf Hf O O O O O Hf O Hf O O O O O Hf Hf O Hf Hf O O O O O O O O O O Y O O O Y Y Mg Mg O O O Y O O O Y Y", "tags": "1111001010010000000001011110000101010010101000101011001100011111111100112221222221112211211212121111121211121212221211212212121212211221211121221111111111111111111", "positions_angstrom": [[7.12, 4.788, 9.137], [5.014, 2.315, 11.922], [1.271, 1.04, 12.99], [1.206, 7.05, 12.428], [0.617, 8.298, 5.788], [5.634, 7.336, 8.468], [5.866, 3.652, 11.63], [6.863, 6.361, 8.918], [6.631, 9.764, 14.866], [8.092, 10.269, 7.864], [0.619, 5.64, 5.923], [4.958, 8.023, 9.756], [3.835, 1.949, 5.297], [0.667, 4.243, 6.753], [4.625, 6.351, 7.642], [8.202, 0.136, 6.269], [4.425, 3.103, 7.539], [7.179, 9.641, 5.457], [0.771, 4.534, 8.352], [8.822, 2.155, 8.498], [4.677, 1.736, 8.377], [5.896, 4.125, 10.05], [8.435, 2.931, 7.131], [2.773, 9.581, 9.611], [7.391, 3.415, 12.083], [5.618, 5.932, 13.65], [3.985, 1.301, 11.21], [1.352, 7.004, 6.383], [7.817, 1.752, 6.146], [5.42, 7.312, 5.296], [9.778, 3.491, 6.431], [0.472, 8.868, 10.434], [3.579, 0.453, 5.94], [9.832, 2.879, 11.111], [2.006, 3.444, 6.321], [3.973, 9.02, 10.568], [9.753, 10.49, 5.789], [1.272, 7.04, 8.017], [3.498, 8.231, 11.878], [5.799, 8.831, 5.862], [4.74, 10.363, 11.087], [2.869, 7.014, 5.835], [2.566, 1.165, 11.969], [7.788, 0.97, 8.912], [6.238, 1.427, 8.701], [0.658, 9.84, 6.285], [8.424, 4.668, 10.045], [2.009, 0.063, 5.73], [10.53, 6.335, 10.177], [0.725, 9.852, 7.894], [8.455, 0.607, 10.409], [7.029, 8.462, 15.855], [3.978, 0.544, 7.518], [3.627, 3.347, 6.143], [0.123, 7.504, 11.302], [0.664, 0.902, 9.807], [5.976, 8.555, 7.455], [4.214, 4.76, 5.544], [7.401, 4.099, 7.654], [4.201, 6.649, 14.091], [9.216, 7.917, 11.947], [3.8, 1.882, 9.719], [8.803, 4.087, 11.513], [1.202, 5.876, 9.164], [9.969, 1.342, 10.781], [5.046, 4.742, 12.582], [1.192, 9.883, 9.427], [9.357, 5.071, 12.599], [4.566, 9.791, 5.379], [4.319, 6.324, 6.039], [0.913, 2.445, 13.624], [2.56, 5.694, 9.992], [6.425, 4.922, 21.89], [9.012, 3.168, 22.989], [3.762, 10.171, 22.982], [2.171, 4.686, 18.067], [9.014, 10.168, 22.986], [7.865, 1.422, 23.414], [5.016, 6.669, 21.406], [2.294, 6.67, 21.601], [1.178, 4.922, 21.893], [5.083, 6.71, 19.193], [6.594, 6.65, 17.72], [9.953, 3.175, 19.335], [9.011, 6.667, 22.988], [5.056, 4.924, 23.365], [6.385, 5.564, 15.056], [0.96, 4.865, 19.776], [-0.195, 8.423, 23.355], [3.477, 10.409, 18.095], [9.372, 7.155, 17.412], [1.178, 8.422, 21.885], [0.979, 9.974, 17.86], [7.864, 4.922, 23.417], [4.068, 7.311, 17.409], [-0.195, 4.917, 23.363], [10.032, 7.974, 14.84], [0.947, 1.374, 19.71], [2.476, 8.459, 18.136], [2.016, 1.358, 17.902], [3.827, 5.104, 19.084], [6.427, 8.416, 21.887], [1.659, 4.978, 16.083], [2.291, 3.173, 21.605], [5.755, 1.451, 19.774], [9.48, 5.293, 15.457], [3.382, 2.854, 18.156], [-0.233, 3.164, 21.407], [5.129, 3.337, 19.211], [7.546, 6.667, 21.595], [6.32, 8.384, 19.698], [5.012, 3.179, 21.406], [6.428, 1.421, 21.887], [2.291, 10.172, 21.594], [10.027, 10.169, 19.266], [5.054, 1.423, 23.354], [7.585, 1.383, 17.322], [5.043, 10.056, 19.321], [7.865, 8.414, 23.414], [9.046, 4.891, 18.867], [7.541, 3.173, 21.6], [2.615, 8.425, 23.412], [8.855, 1.472, 19.172], [3.762, 3.173, 22.991], [0.982, 8.4, 19.766], [1.176, 1.421, 21.887], [8.947, 8.448, 19.516], [2.615, 1.42, 23.413], [1.311, 6.636, 18.009], [-0.236, 10.172, 21.401], [5.056, 8.422, 23.358], [7.644, 8.464, 17.884], [0.36, 6.668, 16.069], [2.614, 4.924, 23.422], [3.763, 6.672, 22.991], [-0.333, 6.716, 19.292], [5.014, 10.167, 21.398], [6.422, 3.096, 17.678], [7.553, 9.629, 13.57], [6.215, 4.946, 19.799], [-0.229, 6.666, 21.408], [0.79, 3.18, 17.841], [-0.195, 1.416, 23.361], [7.538, 10.168, 21.605], [6.476, 10.163, 17.959], [1.871, 8.322, 15.998], [3.033, 6.085, 11.974], [8.979, 10.1, 17.363], [10.318, 0.555, 12.185], [6.596, 6.794, 12.762], [7.787, 4.825, 16.934], [8.536, 6.757, 13.724], [5.468, 7.156, 16.054], [8.634, 9.734, 12.091], [8.875, 2.792, 16.651], [6.99, 0.698, 15.576], [5.019, 9.513, 14.688], [3.175, 8.731, 14.115], [1.241, 1.359, 16.123], [1.543, 10.246, 13.907], [3.782, 8.35, 19.662], [0.245, 3.306, 15.495], [0.208, 9.89, 15.745]]}, "run_times": ["melt and quench of 2 cells with the learned potential PET-MAD, 64 runs (163 atoms): 2,088 to 6,359 s each on 4 vCPUs (AMD EPYC, Intel Xeon).", "r²SCAN relaxation, 127 runs (163 atoms): 118 to 863 s each on 16 vCPUs (AMD EPYC, Intel Xeon).", "HSE06 single point, 4 runs (163 atoms): 732 to 803 s each on 16 vCPUs (AMD EPYC, Intel Xeon)."]}